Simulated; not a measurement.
{"material": "amorphous SiO₂/largely crystalline HfO₂ with an oxide layer of 75% La and 25% Sn", "family": "dipole layers between amorphous silica and largely crystalline hafnia", "design": {"dopant": "Sn", "codopant": "La", "share": 75}, "added_cations_1e14_per_cm2": {"La": 5.44, "Sn": 1.81}, "method": "Learned potentials made this structure. NEP89 quenched the two films, and PET-MAD relaxed them, and then, with every mass set to 25 u, melted the middle of the stack at 5000 K, held it at 3200 K for 4.5 ps, cooled it to 1400 K in 9 ps and then to 100 K, and relaxed it. r²SCAN at 500 eV (PAW, Γ point, dipole correction) then relaxed it for up to 12 steps, towards 0.12 eV/Å. Atoms tagged 0 stayed where the potentials put them, and those tagged 2 moved as one body. The undoped stacks' and crystalline oxides' values were calculated beforehand in the DFT code, with the same PAW files. A threshold shift is the vacuum step of a blank, which is the same stack with a layer of HfO₂, less this stack's.", "check_against_measurements": "This method missed its check: for six elements, differences between mean shifts were 0.32 V off, where 0.25 was allowed and predicting no change gives 0.44. That supports a large change's direction, and not its size. The other quantities are unchecked. No measured shift was compared for Sn.", "limits": "There is no silicon channel, gate metal or fixed charge, and the layer was put at the interface by hand. The potentials have no explicit long-range electrostatics. PET-MAD's energies favour large dipoles more than r²SCAN's do, so it probably exaggerates differences between layers. The slab's free faces can set its gap. The melt's height is fixed by an assumed volume for each oxide, which the added thickness mostly repeats.", "note": "This is one small glass. Its step scatters from glass to glass by 0.6 to 1.2 V, depending on the layer, so only the mean of many is a prediction. A state's shares are as the DFT code divides it among the atoms, and another division would give other shares.", "zero_of_the_shifts": "The blank only adds HfO₂ to HfO₂, which should shift nothing, yet its vacuum step lies 0.26 ± 0.05 V from that of the stack with no layer, for an unknown cause. So the zero of these shifts is unsure by about that much, and those from the blank were mostly more negative than the measured ones.", "threshold_shift_of_all_cells_V": {"mean": -0.511, "standard_error": 0.065, "cells": 123, "mean_from_the_stack_with_no_layer": -0.237}, "left_out_of_the_mean_because": "the gap was under 0.2 eV", "r2SCAN": {"vacuum_step_hafnia_less_silica_eV": -0.703, "slab_gap_eV": 0.016, "highest_filled_state_shares": {"O": 0.95, "Si": 0.0, "Hf": 0.04, "La": 0.0, "Sn": 0.0}, "lowest_empty_state_shares": {"O": 0.95, "Si": 0.0, "Hf": 0.03, "La": 0.01, "Sn": 0.01}, "threshold_shift_V": -1.152, "largest_force_left_eV_per_angstrom": 0.077, "dopants": {"La": {"effective_coordination_number": 5.68, "oxygen_bond_angstrom": 2.441, "share_of_its_oxygens_on_Si": 0.39, "share_of_its_oxygens_on_Hf": 0.71}, "Sn": {"effective_coordination_number": 3.55, "oxygen_bond_angstrom": 2.039, "share_of_its_oxygens_on_Si": 0.25, "share_of_its_oxygens_on_Hf": 0.62}}, "Si_O_Si_bridges": 42, "oxygens_on_one_Si": 12, "O_O_bonds": 0}, "structure_from_the_learned_potentials": {"cell_angstrom": [10.5, 10.5, 29.0], "elements": "O O O O O O O O O O Si O O Si O Si O Si Si Si O O Si O Si Si O O O O O O O O O Si Si Si Si O O O O Si Si Si Si O O O O O O Si O Si Si Si O Si Si O O O Si O O O O O O O Hf O O Hf O O O Hf Hf O Hf O Hf Hf Hf Hf O Hf O O Hf O O O Hf Hf Hf O O O O O O O O O O O O Hf Hf O Hf Hf O O O Hf O O Hf O O O O O Hf O O O O O O Hf O O Hf O O O O Hf La O Sn La La La O La La O O O O O O O O O Sn O O", "tags": "000000101001100110010111001110000001011111110011010100101011101010111111111211222211112211212122112222211112221211221211111121212122122122112222111111111111111111111", "positions_angstrom": [[5.554, 1.892, 6.009], [6.562, 4.452, 5.5], [10.26, 9.547, 7.446], [0.335, 1.472, 8.565], [4.855, 10.169, 7.373], [3.696, 0.195, 5.032], [5.501, 5.506, 13.369], [0.95, 10.071, 5.119], [3.087, 8.467, 10.352], [6.982, 8.707, 7.474], [5.445, 3.518, 6.303], [3.034, 4.924, 12.304], [4.511, 0.747, 11.348], [2.313, 3.588, 5.936], [0.058, 5.784, 7.712], [3.439, 7.272, 9.334], [3.957, 5.991, 10.159], [0.138, 5.9, 6.097], [1.889, 1.726, 8.168], [3.853, 5.738, 13.522], [4.656, 7.613, 8.278], [2.002, 6.883, 8.697], [3.203, 4.682, 10.704], [7.948, 3.754, 9.504], [2.177, 0.62, 5.493], [10.296, 10.442, 8.775], [6.951, 3.726, 12.096], [2.033, 9.612, 12.354], [8.773, 2.04, 11.362], [8.821, 9.131, 5.416], [3.919, 3.954, 5.845], [5.776, 3.847, 7.893], [0.394, 7.495, 5.747], [2.238, 0.575, 7.101], [6.264, 9.827, 5.233], [5.97, 0.427, 10.664], [7.304, 8.705, 5.861], [4.495, 2.286, 15.226], [0.881, 5.749, 9.098], [4.084, 3.345, 10.553], [9.008, 10.449, 9.801], [6.46, 5.75, 9.831], [7.139, 10.452, 11.686], [3.364, 1.9, 10.896], [7.601, 5.665, 5.943], [6.919, 4.729, 8.697], [8.728, 0.398, 11.397], [0.588, 7.754, 11.477], [7.612, 5.646, 7.565], [5.171, 3.02, 13.905], [9.173, 5.46, 5.496], [9.602, 10.412, 12.62], [2.057, 3.175, 7.484], [10.387, 9.056, 5.903], [0.923, 9.733, 9.738], [5.102, 0.3, 5.889], [6.368, 4.069, 13.616], [5.566, 8.991, 8.239], [1.793, 4.595, 9.863], [1.615, 8.963, 10.976], [7.522, 2.904, 10.81], [7.103, 7.134, 5.406], [6.612, 6.592, 18.048], [1.957, 2.213, 5.07], [10.043, 6.448, 11.636], [1.336, 4.87, 5.586], [5.801, 9.64, 9.688], [8.508, 6.802, 11.986], [2.266, 2.099, 11.999], [0.2, 5.598, 12.836], [2.844, 1.452, 9.422], [6.453, 1.855, 10.115], [6.658, 0.44, 19.731], [7.992, 0.772, 15.382], [1.295, 5.262, 18.627], [1.292, 7.198, 22.435], [0.806, 3.95, 15.948], [5.011, 0.74, 15.047], [8.291, 5.832, 23.911], [10.042, 4.533, 23.54], [4.794, 1.949, 22.438], [4.794, 5.83, 23.907], [10.093, 6.012, 19.582], [8.674, 4.655, 19.056], [10.016, 1.026, 19.739], [4.453, 3.022, 18.624], [6.54, 9.782, 23.537], [6.544, 4.536, 23.538], [2.681, 3.205, 17.594], [6.931, 5.573, 19.693], [6.54, 8.309, 22.145], [4.682, 8.941, 16.708], [1.291, 1.947, 22.439], [5.155, 2.931, 16.557], [1.29, 8.638, 23.96], [8.29, 0.58, 23.914], [9.631, 10.442, 14.711], [9.526, 9.023, 17.944], [10.04, 9.784, 23.538], [3.043, 3.059, 22.154], [10.042, 3.059, 22.152], [8.289, 8.639, 23.957], [4.795, 3.389, 23.964], [2.948, 8.242, 18.649], [7.416, 4.347, 14.795], [6.269, 3.85, 18.796], [2.509, 0.447, 17.477], [4.788, 0.58, 23.91], [10.042, 8.309, 22.148], [3.042, 8.31, 22.148], [5.423, 9.408, 19.446], [8.291, 7.197, 22.433], [2.941, 6.001, 19.738], [1.257, 6.997, 20.431], [4.791, 7.198, 22.433], [3.043, 4.533, 23.54], [6.596, 1.016, 17.796], [1.292, 5.828, 23.908], [7.786, 8.851, 16.826], [6.406, 10.171, 16.121], [8.202, 1.842, 20.341], [3.076, 5.133, 14.796], [2.203, 5.185, 16.788], [1.29, 1.685, 20.362], [8.292, 3.39, 23.964], [8.432, 10.018, 19.337], [10.039, 5.78, 21.952], [9.838, 7.132, 18.005], [8.292, 1.947, 22.44], [4.8, 1.584, 20.054], [1.291, 3.387, 23.968], [3.034, 0.531, 21.953], [3.723, 4.221, 19.928], [3.042, 5.782, 21.954], [10.037, 0.531, 21.955], [5.02, 7.774, 18.331], [4.791, 8.638, 23.961], [6.539, 0.532, 21.954], [1.293, 1.991, 16.682], [4.847, 6.835, 20.241], [1.289, 0.579, 23.912], [6.543, 5.781, 21.95], [6.544, 3.06, 22.151], [3.04, 9.785, 23.538], [2.808, 10.319, 19.777], [2.888, 2.257, 15.074], [2.462, 9.022, 16.793], [1.186, 7.671, 14.014], [7.7, 7.183, 15.155], [1.267, 3.394, 13.648], [6.353, 8.826, 14.524], [7.789, 3.052, 17.19], [4.179, 9.613, 13.472], [1.758, 7.147, 16.258], [2.463, 9.441, 14.88], [3.598, 7.298, 13.336], [0.474, 9.832, 19.194], [10.092, 1.912, 17.888], [0.317, 1.543, 14.879], [10.142, 5.892, 10.115], [3.833, 5.95, 17.829], [8.338, 6.92, 20.357], [6.557, 7.025, 11.366], [9.485, 8.342, 14.508], [0.146, 9.787, 16.444]]}, "structure_after_r2SCAN": {"cell_angstrom": [10.5, 10.5, 29.0], "elements": "O O O O O O O O O O Si O O Si O Si O Si Si Si O O Si O Si Si O O O O O O O O O Si Si Si Si O O O O Si Si Si Si O O O O O O Si O Si Si Si O Si Si O O O Si O O O O O O O Hf O O Hf O O O Hf Hf O Hf O Hf Hf Hf Hf O Hf O O Hf O O O Hf Hf Hf O O O O O O O O O O O O Hf Hf O Hf Hf O O O Hf O O Hf O O O O O Hf O O O O O O Hf O O Hf O O O O Hf La O Sn La La La O La La O O O O O O O O O Sn O O", "tags": "000000101001100110010111001110000001011111110011010100101011101010111111111211222211112211212122112222211112221211221211111121212122122122112222111111111111111111111", "positions_angstrom": [[5.554, 1.892, 6.009], [6.562, 4.452, 5.5], [10.26, 9.547, 7.446], [0.335, 1.472, 8.565], [4.855, 10.169, 7.373], [3.696, 0.195, 5.032], [5.524, 5.495, 13.236], [0.95, 10.071, 5.119], [3.096, 8.47, 10.345], [6.982, 8.707, 7.474], [5.445, 3.518, 6.303], [3.031, 4.876, 12.236], [4.557, 0.767, 11.307], [2.313, 3.588, 5.936], [0.058, 5.784, 7.712], [3.434, 7.273, 9.322], [3.963, 5.989, 10.133], [0.138, 5.9, 6.097], [1.889, 1.726, 8.168], [3.877, 5.702, 13.405], [4.656, 7.613, 8.278], [1.991, 6.882, 8.707], [3.222, 4.659, 10.63], [8.004, 3.762, 9.44], [2.177, 0.62, 5.493], [10.296, 10.442, 8.775], [7.054, 3.745, 12.023], [2.002, 9.596, 12.33], [8.838, 2.034, 11.293], [8.821, 9.131, 5.416], [3.919, 3.954, 5.845], [5.776, 3.847, 7.893], [0.394, 7.495, 5.747], [2.238, 0.575, 7.101], [6.264, 9.827, 5.233], [6.011, 0.452, 10.616], [7.304, 8.705, 5.861], [4.564, 2.258, 15.063], [0.878, 5.733, 9.088], [4.122, 3.337, 10.489], [8.994, 10.416, 9.772], [6.459, 5.712, 9.858], [7.155, 10.492, 11.674], [3.406, 1.898, 10.844], [7.601, 5.665, 5.943], [6.919, 4.729, 8.697], [8.741, 0.399, 11.343], [0.582, 7.738, 11.416], [7.612, 5.646, 7.565], [5.249, 2.998, 13.763], [9.173, 5.46, 5.496], [9.628, 10.4, 12.552], [2.057, 3.175, 7.484], [10.387, 9.056, 5.903], [0.934, 9.746, 9.723], [5.102, 0.3, 5.889], [6.418, 4.084, 13.501], [5.566, 8.991, 8.239], [1.802, 4.569, 9.823], [1.611, 8.955, 10.939], [7.593, 2.907, 10.738], [7.103, 7.134, 5.406], [6.666, 6.534, 17.872], [1.957, 2.213, 5.07], [10.038, 6.44, 11.611], [1.336, 4.87, 5.586], [5.827, 9.644, 9.682], [8.502, 6.794, 11.985], [2.301, 2.092, 11.941], [0.206, 5.603, 12.818], [2.869, 1.428, 9.396], [6.516, 1.861, 10.053], [6.721, 0.371, 19.588], [8.03, 0.786, 15.286], [1.361, 5.176, 18.483], [1.338, 7.138, 22.245], [0.829, 3.918, 15.827], [5.05, 0.708, 14.884], [8.338, 5.772, 23.721], [10.088, 4.473, 23.35], [4.84, 1.889, 22.248], [4.84, 5.769, 23.717], [10.13, 5.914, 19.432], [8.723, 4.578, 18.876], [10.066, 0.94, 19.568], [4.573, 2.906, 18.42], [6.586, 9.722, 23.347], [6.591, 4.476, 23.348], [2.764, 3.201, 17.426], [6.965, 5.503, 19.529], [6.587, 8.249, 21.955], [4.742, 8.942, 16.608], [1.337, 1.887, 22.249], [5.228, 2.89, 16.392], [1.337, 8.578, 23.77], [8.336, 0.52, 23.725], [9.65, 10.434, 14.599], [9.57, 8.915, 17.788], [10.086, 9.723, 23.348], [3.089, 2.998, 21.964], [10.088, 2.999, 21.962], [8.335, 8.578, 23.767], [4.842, 3.329, 23.774], [3.021, 8.145, 18.5], [7.439, 4.412, 14.695], [6.329, 3.785, 18.639], [2.559, 0.427, 17.345], [4.835, 0.52, 23.72], [10.088, 8.249, 21.958], [3.088, 8.25, 21.958], [5.462, 9.346, 19.34], [8.338, 7.137, 22.243], [2.974, 5.977, 19.588], [1.289, 6.956, 20.233], [4.837, 7.137, 22.243], [3.089, 4.473, 23.35], [6.575, 0.973, 17.662], [1.339, 5.768, 23.718], [7.824, 8.816, 16.673], [6.441, 10.148, 15.973], [8.254, 1.781, 20.133], [3.164, 5.093, 14.712], [2.231, 5.152, 16.612], [1.334, 1.626, 20.169], [8.339, 3.33, 23.775], [8.475, 9.939, 19.164], [10.085, 5.72, 21.762], [9.883, 7.028, 17.842], [8.338, 1.886, 22.25], [4.853, 1.533, 19.906], [1.337, 3.327, 23.778], [3.08, 0.471, 21.764], [3.787, 4.162, 19.683], [3.088, 5.722, 21.764], [10.084, 0.471, 21.765], [5.113, 7.745, 18.194], [4.838, 8.577, 23.771], [6.585, 0.471, 21.764], [1.348, 1.948, 16.532], [4.916, 6.751, 20.056], [1.335, 0.518, 23.722], [6.59, 5.721, 21.76], [6.591, 3.0, 21.961], [3.086, 9.724, 23.348], [2.869, 10.252, 19.629], [2.947, 2.278, 14.983], [2.541, 8.993, 16.666], [1.234, 7.7, 13.906], [7.716, 7.102, 14.99], [1.246, 3.388, 13.501], [6.371, 8.798, 14.392], [7.905, 2.955, 17.061], [4.252, 9.548, 13.292], [1.836, 7.117, 16.147], [2.577, 9.43, 14.778], [3.61, 7.257, 13.216], [0.531, 9.75, 18.99], [10.135, 1.824, 17.706], [0.376, 1.494, 14.774], [10.137, 5.836, 10.116], [3.888, 5.928, 17.681], [8.386, 6.85, 20.159], [6.576, 7.055, 11.311], [9.512, 8.344, 14.388], [0.222, 9.664, 16.277]]}, "run_times": ["melt and quench of 2 cells with the learned potential PET-MAD, 64 runs (165 atoms): 2,073 to 5,273 s each on 4 vCPUs (AMD EPYC, Intel Xeon).", "r²SCAN relaxation, 128 runs (165 atoms): 131 to 2,076 s each on 16 vCPUs (AMD EPYC, Intel Xeon).", "HSE06 single point, 4 runs (165 atoms): 405 to 463 s each on 16 vCPUs (AMD EPYC)."]}